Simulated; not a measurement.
{"material": "amorphous Si₉₁P₉ oxide", "family": "silicate glasses and oxynitrides", "design": {"base": "Si", "second": "P", "second_percent": 9, "third": null, "third_percent": 0, "fourth": null, "fourth_percent": 0, "nitrogen": 0}, "nominal_atomic_percent": {"O": 67.16, "P": 2.96, "Si": 29.89}, "method": "One cell of this glass, which learned potentials quenched from the melt and DFT then relaxed. One cell's values scatter about the glass's. Springs kept the hot anions from pairing. So fast a quench leaves more disorder than a real glass has, and the composition may really crystallise or unmix. VASP then calculated the cells in r²SCAN+rVV10 at one k-point, without spin. A cell counts as relaxed if no force is over 0.15 eV/Å. A learned potential proposes how the ions follow a strain or a field, and directions in which it slides are pinned. That can leave one cell's modulus a fifth too high. The moduli are Voigt's averages, an upper bound. Neighbours are counted within 1.32 times the cation's usual distance to its three nearest anions, and their means are over the cations. The mean bond length averages each kind of bond's median. The formation energy is from the elements' crystals and molecules, whose runs had their own cutoff and k-meshes, with no correction. The electrons' responses are plain r²SCAN's. The spectrum is of independent electrons on a finer mesh, with the empty bands raised by HSE06's shift. Tauc's line is fitted where α is 30,000 to 200,000 per cm, and no gap is given where it ends well below the cells' lowest transitions. The index is at 633 nm, from ε∞ in a finite field, with that spectrum's dispersion.", "check_against_measurements": {"summary": "Against measurements on dense films and bulk glasses of oxides and oxynitrides, this method's mean error, and its root-mean-square error in a change, were: density 1% low and 5% (45 cases); Young's modulus 18% low and 21% (29 cases); index 1% high and 3% (34 cases); dielectric constant κ 3% low and 37% (76 cases); Tauc gap 13% low and 23% (31 cases, and 1 with no value). Over amorphous materials of all sorts, they were 1% high and 2% for 50 bond lengths, and 1% high and 13% for 53 coordination numbers. No formation energy or thermal conductivity was compared.", "properties": {"density": {"bar": "met", "least_change_taken_as_resolved": "12%"}, "Young's modulus": {"bar": "missed, with an error in a change of 21% (23% among films), against a bar of 11% and 64% for predicting no change", "least_change_taken_as_resolved": "26%"}, "refractive index": {"bar": "missed, with an error in a change of 4.1% among films, against a bar of 3.5% and 19% for predicting no change", "least_change_taken_as_resolved": "7%"}, "dielectric constant κ": {"bar": "missed, with an error in a change of 37% (45% among films), against a bar of 15% and 90% for predicting no change", "least_change_taken_as_resolved": "57%"}, "Tauc gap": {"bar": "missed, with an error in a change of 23%, against a bar of 9% and 39% for predicting no change", "least_change_taken_as_resolved": "26%"}, "mean bond length": {"bar": "missed, with an error in a change of 2.7% among films, against a bar of 2% and 22% for predicting no change", "least_change_taken_as_resolved": "4%"}, "mean coordination number": {"bar": "missed, with an error in a change of 13% (15% among films), against a bar of 10% and 69% for predicting no change", "least_change_taken_as_resolved": "17%"}}}, "atoms_in_the_cell": {"O": 65, "P": 2, "Si": 30}, "density_g_per_cm3": 2.136, "youngs_modulus_gpa": 69.293, "mean_coordination": 4.0, "mean_bond_length_angstrom": 1.615, "formation_energy_ev_per_atom": -2.94, "bulk_modulus_gpa": 37.652, "shear_modulus_gpa": 29.035, "failures": [], "structure_from_the_learned_potential": {"cubic_cell_side_angstrom": 11.462, "positions_angstrom": {"O": [[6.268, 6.381, 6.201], [0.16, 0.846, 7.314], [9.586, 0.901, 2.354], [4.523, 2.653, 10.481], [1.461, 5.698, 6.086], [1.39, 8.087, 7.241], [0.521, 5.374, 9.555], [9.001, 2.317, 10.824], [5.947, 9.527, 3.9], [2.266, 3.331, 9.504], [2.734, 6.446, 10.319], [9.199, 2.983, 3.869], [2.422, 7.899, 2.211], [10.622, 4.868, 5.066], [6.88, 3.45, 10.405], [8.092, 9.397, 5.34], [8.065, 5.296, 4.306], [11.255, 2.839, 8.975], [8.868, 4.026, 9.069], [2.796, 9.751, 0.599], [3.687, 7.081, 6.367], [3.671, 11.278, 5.448], [11.336, 1.504, 4.357], [7.244, 2.474, 7.559], [5.047, 5.34, 10.46], [4.66, 7.95, 11.061], [0.243, 10.078, 8.637], [8.804, 11.343, 0.069], [2.964, 0.766, 9.314], [6.091, 3.891, 5.669], [9.793, 0.33, 9.156], [0.41, 6.384, 0.525], [4.789, 0.277, 3.058], [6.268, 11.222, 5.877], [5.301, 9.677, 1.407], [2.519, 1.424, 3.758], [4.653, 10.515, 10.442], [1.88, 7.741, 4.6], [4.804, 1.836, 6.694], [1.119, 5.98, 2.984], [0.661, 2.25, 2.101], [2.294, 1.704, 0.152], [0.42, 3.518, 11.367], [0.468, 9.749, 2.008], [11.215, 0.971, 11.348], [10.518, 9.65, 4.326], [10.189, 5.09, 2.503], [7.186, 11.286, 2.217], [9.057, 0.384, 4.823], [9.272, 9.742, 2.044], [10.586, 7.6, 2.554], [0.732, 7.966, 9.862], [9.724, 2.617, 6.934], [4.924, 7.127, 8.564], [8.252, 4.822, 6.795], [2.642, 10.301, 3.249], [0.771, 3.347, 6.632], [8.783, 4.775, 0.018], [5.256, 3.934, 8.265], [2.74, 9.528, 8.986], [5.715, 8.773, 6.499], [4.646, 10.939, 7.866], [1.377, 3.697, 4.205], [9.89, 10.393, 6.847], [3.578, 6.077, 3.592]], "P": [[2.369, 6.849, 3.366], [8.414, 3.737, 10.538]], "Si": [[11.242, 2.397, 7.426], [8.691, 11.194, 1.67], [1.293, 8.885, 8.656], [10.595, 9.186, 2.761], [9.738, 0.879, 10.676], [1.115, 6.547, 10.512], [5.81, 3.035, 7.021], [7.145, 5.145, 5.657], [4.349, 9.436, 0.146], [0.68, 4.451, 5.454], [8.528, 3.459, 7.588], [11.258, 6.23, 2.039], [5.821, 10.552, 2.647], [10.723, 11.14, 7.991], [9.78, 1.473, 3.861], [3.037, 2.095, 10.225], [0.747, 3.814, 9.814], [2.113, 7.163, 6.129], [1.143, 2.218, 3.627], [6.508, 9.676, 5.417], [4.846, 0.239, 6.477], [4.325, 6.735, 10.053], [3.405, 0.102, 3.88], [9.409, 10.332, 5.316], [0.758, 2.066, 0.535], [3.721, 10.808, 9.157], [5.402, 3.879, 9.892], [2.056, 9.479, 2.009], [9.502, 4.585, 3.905], [5.165, 7.311, 6.946]]}}, "structure_relaxed_by_dft": {"cubic_cell_side_angstrom": 11.476, "positions_angstrom": {"O": [[6.27, 6.381, 6.215], [0.172, 0.853, 7.328], [9.592, 0.899, 2.358], [4.537, 2.655, 10.483], [1.463, 5.707, 6.079], [1.402, 8.09, 7.259], [0.519, 5.388, 9.569], [8.984, 2.299, 10.81], [5.957, 9.536, 3.905], [2.268, 3.342, 9.522], [2.733, 6.455, 10.326], [9.205, 2.989, 3.875], [2.41, 7.909, 2.216], [10.633, 4.868, 5.075], [6.899, 3.488, 10.42], [8.103, 9.413, 5.348], [8.073, 5.304, 4.309], [11.272, 2.85, 8.989], [8.876, 4.019, 9.073], [2.793, 9.762, 0.599], [3.689, 7.089, 6.366], [3.673, 11.278, 5.464], [11.339, 1.504, 4.364], [7.253, 2.469, 7.559], [5.043, 5.35, 10.469], [4.651, 7.97, 11.065], [0.251, 10.092, 8.635], [8.817, 11.348, 0.072], [2.969, 0.774, 9.318], [6.099, 3.891, 5.671], [9.815, 0.331, 9.165], [0.416, 6.398, 0.531], [4.795, 0.274, 3.079], [6.274, 11.233, 5.884], [5.291, 9.694, 1.416], [2.51, 1.409, 3.779], [4.653, 10.539, 10.46], [1.873, 7.752, 4.603], [4.811, 1.834, 6.699], [1.13, 5.987, 2.991], [0.665, 2.234, 2.107], [2.296, 1.71, 0.147], [0.424, 3.53, 11.39], [0.469, 9.77, 2.017], [11.221, 0.984, 11.362], [10.533, 9.677, 4.336], [10.209, 5.098, 2.513], [7.194, 11.29, 2.221], [9.051, 0.389, 4.826], [9.288, 9.751, 2.055], [10.624, 7.612, 2.58], [0.741, 7.984, 9.879], [9.743, 2.619, 6.94], [4.92, 7.137, 8.57], [8.254, 4.815, 6.795], [2.657, 10.301, 3.254], [0.776, 3.354, 6.641], [8.848, 4.748, 0.011], [5.275, 3.937, 8.275], [2.748, 9.546, 8.999], [5.722, 8.778, 6.5], [4.658, 10.953, 7.881], [1.371, 3.694, 4.206], [9.902, 10.425, 6.853], [3.586, 6.11, 3.597]], "P": [[2.369, 6.864, 3.372], [8.436, 3.731, 10.542]], "Si": [[11.263, 2.405, 7.439], [8.701, 11.202, 1.674], [1.3, 8.901, 8.669], [10.613, 9.202, 2.774], [9.746, 0.872, 10.688], [1.113, 6.562, 10.528], [5.816, 3.034, 7.025], [7.148, 5.151, 5.657], [4.349, 9.454, 0.146], [0.68, 4.454, 5.458], [8.539, 3.453, 7.589], [11.279, 6.237, 2.046], [5.827, 10.564, 2.654], [10.745, 11.159, 7.998], [9.781, 1.476, 3.865], [3.044, 2.101, 10.235], [0.747, 3.826, 9.833], [2.114, 7.172, 6.134], [1.139, 2.211, 3.635], [6.516, 9.687, 5.423], [4.851, 0.235, 6.488], [4.323, 6.747, 10.06], [3.407, 0.094, 3.895], [9.417, 10.355, 5.324], [0.759, 2.072, 0.537], [3.727, 10.827, 9.168], [5.414, 3.889, 9.904], [2.058, 9.491, 2.012], [9.512, 4.592, 3.911], [5.166, 7.319, 6.951]]}}, "run_times": ["melt and quench on the learned potential PET-MAD-S 1.6 (with VASP's single points, to correct its pressure), 6 runs (97 to 101 atoms): 4,588 to 13,615 s each on 4 vCPUs (AMD EPYC, Intel Xeon).", "r²SCAN+rVV10 relaxation in VASP, 6 runs (97 to 101 atoms): 236 to 469 s each on 16 vCPUs (AMD EPYC, Intel Xeon).", "r²SCAN response to a field in VASP, 4 runs (97 to 101 atoms): 1,219 to 1,829 s each on 16 vCPUs (AMD EPYC).", "r²SCAN+rVV10 force constants in VASP, 4 runs (97 to 101 atoms): 578 to 838 s each on 16 vCPUs (AMD EPYC).", "r²SCAN+rVV10 elastic constants in VASP, 6 runs (97 to 101 atoms): 649 to 1,323 s each on 16 vCPUs (AMD EPYC, Intel Xeon).", "HSE06 levels in VASP, 4 runs (97 to 101 atoms): 145 to 168 s each on 16 vCPUs (AMD EPYC).", "r²SCAN optical spectrum in VASP, 4 runs (97 to 101 atoms): 419 to 780 s each on 16 vCPUs (AMD EPYC, Intel Xeon).", "r²SCAN response to a field in VASP (again, by damped steps, as the Born charges had missed their sum rule), 2 runs (97 to 101 atoms): 2,145 to 2,350 s each on 16 vCPUs (AMD EPYC)."]}